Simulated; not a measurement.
{"formula": "NaHg2O2I", "space_group": "P6_222", "property": "lattice thermal conductivity", "of": {"temperature_K": 300}, "method": {"name": "the phonons' Boltzmann equation with three-phonon, four-phonon and isotope scattering, and wave-like tunnelling between branches, on forces from r²SCAN", "program": "The DFT code, phono3py 4.13 and FourPhonon 1.3, with our own scripts for the force constants", "known_error": "In our test of r²SCAN near 300 K on 7 crystals with such strongly damped phonons, it was typically a factor of 1.4 from the measured value, and mostly too low."}, "notes": ["The conductivity is a mean over directions, for the perfect lattice as it is at 0 K, whether or not that survives to this temperature.", "The force constants were fitted to the forces in 78 randomly displaced supercells, with Born charges found by perturbation theory with r²SCAN.", "The strongest bonds set the cubic forces' share, which says little of a loosely held atom.", "The carriers' medians are weighted by the heat that each mode carries, and that of the free path needn't be the product of the other two. These medians follow whichever modes still carry the heat, so more scattering can raise them.", "The carriers' speed along a direction is only its part that way, and the figures that name no direction are of the mean.", "Branches are counted from the lowest at each wavevector.", "The phonons' mesh has 405 wavevectors, and a listed mode's share of the heat is that of all its equivalent wavevectors together. The modes nearest Γ also stand for the longer waves that the mesh misses, so their shares, and those of the lowest frequencies, depend on the mesh. The four-phonon rates are sampled at random, so the lifetime and share of a mode that is scattered mostly that way can be far off.", "Tunnelling between branches is in the conductivity, and is left out of the shares of the heat and of the medians.", "Wavevectors q are in the reciprocal axes of the conventional cell.", "The values leave out spin–orbit coupling.", "The remaining notes are on the crystal's structure and ground state.", "The gap in r²SCAN is typically 20 to 30% too narrow, by our tests.", "With spin–orbit coupling a gap in r²SCAN is usually too narrow, so it needn't be nearer the real one than the gap without."], "caution": "Some of these results are doubtful; see the notes after them.", "values": {"conductivity_W_per_m_K": 2.5, "conductivity_by_axis_W_per_m_K": {"a": 3.1, "b": 3.1, "c": 1.2}, "isotopically_pure_conductivity_W_per_m_K": 2.5, "conductivity_in_100_nm_grains_W_per_m_K": 2.0, "conductivity_by_axis_within_one_100_nm_grain_W_per_m_K": {"a": 2.5, "b": 2.5, "c": 0.97}, "frequency_below_which_heat_is_carried_in_100_nm_grains_cm-1": {"50%": 40, "90%": 114}, "percent_of_heat_by_the_lowest_three_branches_in_100_nm_grains": 34, "lattice_thermal_diffusivity_mm2_per_s": 1.5, "isochoric_heat_capacity_MJ_per_m3_K": 1.69, "heat_carriers": {"median_free_path_nm": 16, "median_speed_km_per_s": 1.5, "median_lifetime_ps": 10, "percent_of_heat_capacity_that_carries_half_the_heat": 3.0}, "heat_carriers_along_the_best_direction": {"median_speed_km_per_s": 1.2, "median_lifetime_ps": 9.6, "percent_of_heat_capacity_that_carries_half_the_heat": 1.9}, "heat_carriers_along_the_worst_direction": {"median_speed_km_per_s": 1.1, "median_lifetime_ps": 16, "percent_of_heat_capacity_that_carries_half_the_heat": 0.55}, "frequency_below_which_heat_is_carried_cm-1": {"50%": 35, "90%": 103}, "percent_of_heat_by_frequency_cm-1": {"0 to 20": 19, "20 to 40": 38, "40 to 60": 16, "60 to 80": 8, "80 to 100": 4, "100 to 120": 8, "120 to 140": 1, "140 to 160": 1, "over 160": 5}, "percent_of_heat_by_branch": {"1": 18, "2": 12, "3": 10, "4": 7, "5": 3, "6": 7, "7 to 54": 43}, "modes_that_carry_the_most_heat": [{"branch": 4, "at": "q = (1/9, 0, 1/5)", "equivalent_wavevectors": 12, "frequency_cm-1": 23, "speed_km_per_s": 2.7, "lifetime_ps": 21, "percent_of_heat": 3.5}, {"branch": 3, "at": "q = (1/9, 0, 0)", "equivalent_wavevectors": 6, "frequency_cm-1": 22, "speed_km_per_s": 3.2, "lifetime_ps": 25, "percent_of_heat": 3.2}, {"branch": 1, "at": "q = (1/9, 0, 1/5)", "equivalent_wavevectors": 12, "frequency_cm-1": 12, "speed_km_per_s": 1.4, "lifetime_ps": 58, "percent_of_heat": 2.8}, {"branch": 2, "at": "q = (1/9, 0, 0)", "equivalent_wavevectors": 6, "frequency_cm-1": 10, "speed_km_per_s": 1.6, "lifetime_ps": 76, "percent_of_heat": 2.4}, {"branch": 1, "at": "q = (1/9, 0, 0)", "equivalent_wavevectors": 6, "frequency_cm-1": 5, "speed_km_per_s": 0.86, "lifetime_ps": 240, "percent_of_heat": 2.2}, {"branch": 3, "at": "q = (1/9, 0, 2/5)", "equivalent_wavevectors": 12, "frequency_cm-1": 22, "speed_km_per_s": 2.2, "lifetime_ps": 20, "percent_of_heat": 1.7}, {"branch": 1, "at": "q = (2/9, 1/9, 1/5)", "equivalent_wavevectors": 24, "frequency_cm-1": 21, "speed_km_per_s": 1.6, "lifetime_ps": 18, "percent_of_heat": 1.6}, {"branch": 2, "at": "q = (1/9, 0, 1/5)", "equivalent_wavevectors": 12, "frequency_cm-1": 16, "speed_km_per_s": 1.9, "lifetime_ps": 19, "percent_of_heat": 1.5}], "heat_capacity_weighted_anharmonic_linewidth_percent_of_frequency": 4.1, "cubic_forces_at_classical_thermal_displacements_percent_of_harmonic": 20, "four_phonon_percent_of_heat_carrying_phonons_scattering": 17, "tunnelling_percent_of_conductivity": 13}, "structure": {"cell": {"a": 6.692, "c": 10.117}, "sites": [["Na", "3a", 0, 0, 0], ["Hg", "6f", 0.5, 0, 0.167], ["O", "6j", 0.1497, 0.2994, 0.5], ["I", "3d", 0.5, 0, 0.5]], "relaxed_in": "r²SCAN", "starting_structure": "a measured one from the Crystallography Open Database"}, "ground_state": {"method": "r²SCAN", "program": "dft", "energy_above_hull_meV_per_atom": 0, "magnetic_order": "none"}, "notes_on_the_results": {"notes": ["The conductivity would be 21% higher without four-phonon scattering, and unchanged in the relaxation-time approximation.", "Our own correction for the longest sound waves, which phono3py's mesh samples poorly, gives 7% of the conductivity.", "The grains' walls are taken to scatter every phonon. The conductivity in grains includes 0.32 W/(m K) of tunnelling, which was calculated again with the walls' scattering added to the modes' widths. The values by axis within one grain include tunnelling.", "Tunnelling isn't calculated again for the mean values without four-phonon scattering and with one isotope of each element, but is held at 0.32 W/(m K).", "By the fitted force constants, the lowest optical mode at Γ is 19 cm⁻¹, moving the atoms mostly perpendicular to c, with 68% of its kinetic energy on Hg and 21% on I; and the lowest mode of the waves that double the cell, at A, is 13 cm⁻¹, moving the atoms mostly perpendicular to c, with 68% of its kinetic energy on Hg and 22% on I. Under 40 cm⁻¹ the fit can be off by tens of cm⁻¹, and can hide a weak instability. A mode can be low because its atoms are heavy, so these shares needn't show which atom is held most loosely.", "At 300 K its phonons are strongly damped. Heat then also shifts their frequencies, which is left out, and can change the value by a third or more.", "A separate calculation of its harmonic spectrum, by frozen waves, found no imaginary mode at its own wavevectors."]}, "run_times": {"this_property": ["Drawing of randomly displaced supercells: 2 s on 4 vCPUs (Intel Xeon).", "r²SCAN single point, 82 runs: from 10 s (54 atoms, 2×2×2 k-mesh) to 73 s (90 atoms, 12 k-points) on 16 vCPUs, summing to 37 min.", "r²SCAN DFPT permittivity and Born charges with their ground state (18 atoms, 48 k-points, further k-points of its own for the field's response): 29 s on 16 vCPUs (AMD EPYC).", "phono3py and FourPhonon, phonon Boltzmann transport with three-phonon scattering and randomly sampled four-phonon processes, after a fit of force constants to given forces (18 atoms, 405 three-phonon q-points): 3.6 min on 16 vCPUs (AMD EPYC).", "Together these used 11 vCPU-hours."]}}